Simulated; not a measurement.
{"series": "Ions by the loss of NtBu from Ta(NtBu)Clₙ, in the gas", "what_changes": "the number of Cl ligands, n", "about": "These values are gathered from the members' own records, and the series may have further members that aren't given here. A pair of members is compared in the methods that have both. The methods disagree on it if two put it in opposite orders, each by more than any stated margin, and it's otherwise too close to tell if one is within that margin. Signs are counted likewise. A percentage is null where the mean size is within the margin. Agreement between methods doesn't show that they're right.", "quantities": [{"quantity": "the threshold at 0 K of dissociative attachment, with the electron on what is lost, in eV", "methods_and_checks": ["A threshold is the least energy that an electron has to bring for the parts at rest, with no barrier or resonance calculated, and a negative one means that the step gives out energy. Single points in PySCF, in a triple-zeta basis with diffuse functions (quadruple zeta for CCSD(T)), on ωB97X-D3(BJ) structures, with a shared spin–orbit shift and, unless the value is vertical, zero-point energy. A member may never have been made. Each ion has the lowest form that any start reached. Other isomers weren't searched for, and may lie lower. Thresholds of attachment aren't checked against measurements."], "members": [{"member": "e⁻ + Ta(NtBu) → Ta + NtBu⁻", "note": "ωB97M-V is 0.36 eV from CCSD(T) for this value, so the main value is unsure. One determinant may give only part of the spin–orbit lowering of the free Ta, so thresholds that produce it may be too high.", "ωB97M-V": 5.23, "PBE0-D3(BJ)": 5.48, "r²SCAN-D4": 5.43, "B2GP-PLYP-D3(BJ)": 5.8, "CCSD(T)": 5.59}, {"member": "e⁻ + Ta(NtBu)Cl → TaCl + NtBu⁻", "note": "The methods disagree on the spin of TaCl: the quintet is lower in PBE0-D3(BJ) and r²SCAN-D4, by up to 0.22 eV. The relaxed TaCl is taken as the triplet in every method. The spin–orbit shift, which is only rough for a transition metal's ions, is 0.36 eV for this value. Its own record has more doubts.", "ωB97M-V": 5.48, "PBE0-D3(BJ)": 5.77, "r²SCAN-D4": 5.81, "B2GP-PLYP-D3(BJ)": 6.05, "CCSD(T)": 5.73}, {"member": "e⁻ + Ta(NtBu)Cl3 → TaCl3 + NtBu⁻", "note": "The methods disagree on the spin of TaCl3: the triplet is lower in PBE0-D3(BJ), by up to 0.03 eV. The relaxed TaCl3 is taken as the singlet in every method. In ωB97M-V, TaCl3 is a mixture of spins (⟨S²⟩ is 0.43, against 0.00 for a pure singlet), and no energy is corrected for that.", "ωB97M-V": 5.77, "PBE0-D3(BJ)": 5.97, "r²SCAN-D4": 5.85, "B2GP-PLYP-D3(BJ)": 6.4}], "agreement": {"margin": 0.05, "all methods": {"on_each_member's_sign": {"agree": 3, "disagree": 0}, "on_each_pair's_order": {"agree": 2, "disagree": 0, "too_close_to_tell": 1}}, "PBE0-D3(BJ) against ωB97M-V": {"on_each_member's_sign": {"agree": 3, "disagree": 0}, "on_each_pair's_order": {"agree": 3, "disagree": 0}, "mean_difference": 0.247, "mean_absolute_difference_as_percent_of_the_mean_size": 4.5, "mean_absolute_difference_in_changes_between_members_as_percent_of_their_mean_size": 16.7}, "r²SCAN-D4 against ωB97M-V": {"on_each_member's_sign": {"agree": 3, "disagree": 0}, "on_each_pair's_order": {"agree": 2, "disagree": 0, "too_close_to_tell": 1}, "mean_difference": 0.203, "mean_absolute_difference_as_percent_of_the_mean_size": 3.7, "mean_absolute_difference_in_changes_between_members_as_percent_of_their_mean_size": 46.3}, "B2GP-PLYP-D3(BJ) against ωB97M-V": {"on_each_member's_sign": {"agree": 3, "disagree": 0}, "on_each_pair's_order": {"agree": 3, "disagree": 0}, "mean_difference": 0.59, "mean_absolute_difference_as_percent_of_the_mean_size": 10.7, "mean_absolute_difference_in_changes_between_members_as_percent_of_their_mean_size": 11.1}, "CCSD(T) against ωB97M-V": {"on_each_member's_sign": {"agree": 2, "disagree": 0}, "on_each_pair's_order": {"agree": 1, "disagree": 0}, "mean_difference": 0.305, "mean_absolute_difference_as_percent_of_the_mean_size": 5.7, "mean_absolute_difference_in_changes_between_members_as_percent_of_their_mean_size": 44.0}}}, {"quantity": "the threshold at 0 K of dissociative ionisation, in eV", "methods_and_checks": ["A threshold is the least energy that an electron has to bring for the parts at rest, with no barrier or resonance calculated, and a negative one means that the step gives out energy. Single points in PySCF, in a triple-zeta basis with diffuse functions (quadruple zeta for CCSD(T)), on ωB97X-D3(BJ) structures, with a shared spin–orbit shift and, unless the value is vertical, zero-point energy. A member may never have been made. Each ion has the lowest form that any start reached. Other isomers weren't searched for, and may lie lower. The check that follows covers only the members that are marked as within it. On 16 measured thresholds of dissociative ionisation (of halomethanes, three hydrides and three carbonyls), ωB97M-V is off by a mean of 0.25 eV (2.1%), which passes the limit of 3% that was set beforehand, as do its trends."], "members": [{"member": "e⁻ + Ta(NtBu) → Ta⁺ + NtBu + 2 e⁻", "note": "CCSD(T) is unsure, since its triples move it by 0.77 eV for this value. One determinant may give only part of the spin–orbit lowering of the free Ta⁺, so thresholds that produce it may be too high.", "ωB97M-V": 13.22, "PBE0-D3(BJ)": 13.08, "r²SCAN-D4": 12.97, "B2GP-PLYP-D3(BJ)": 13.65, "CCSD(T)": 13.55}, {"member": "e⁻ + Ta(NtBu)Cl → TaCl⁺ + NtBu + 2 e⁻", "note": "In ωB97M-V, Ta(NtBu)Cl is a mixture of spins (⟨S²⟩ is 0.54, against 0.00 for a pure singlet), and no energy is corrected for that.", "ωB97M-V": 13.37, "PBE0-D3(BJ)": 13.24, "r²SCAN-D4": 13.26, "B2GP-PLYP-D3(BJ)": 13.71, "CCSD(T)": 13.6}, {"member": "e⁻ + Ta(NtBu)Cl3 → TaCl3⁺ + NtBu + 2 e⁻", "ωB97M-V": 13.74, "PBE0-D3(BJ)": 13.69, "r²SCAN-D4": 13.62, "B2GP-PLYP-D3(BJ)": 14.15}], "agreement": {"margin": 0.05, "all methods": {"on_each_member's_sign": {"agree": 3, "disagree": 0}, "on_each_pair's_order": {"agree": 2, "disagree": 0, "too_close_to_tell": 1}}, "PBE0-D3(BJ) against ωB97M-V": {"on_each_member's_sign": {"agree": 3, "disagree": 0}, "on_each_pair's_order": {"agree": 3, "disagree": 0}, "mean_difference": -0.107, "mean_absolute_difference_as_percent_of_the_mean_size": 0.8, "mean_absolute_difference_in_changes_between_members_as_percent_of_their_mean_size": 17.3}, "r²SCAN-D4 against ωB97M-V": {"on_each_member's_sign": {"agree": 3, "disagree": 0}, "on_each_pair's_order": {"agree": 3, "disagree": 0}, "mean_difference": -0.16, "mean_absolute_difference_as_percent_of_the_mean_size": 1.2, "mean_absolute_difference_in_changes_between_members_as_percent_of_their_mean_size": 26.9}, "B2GP-PLYP-D3(BJ) against ωB97M-V": {"on_each_member's_sign": {"agree": 3, "disagree": 0}, "on_each_pair's_order": {"agree": 3, "disagree": 0}, "mean_difference": 0.393, "mean_absolute_difference_as_percent_of_the_mean_size": 2.9, "mean_absolute_difference_in_changes_between_members_as_percent_of_their_mean_size": 17.3}, "CCSD(T) against ωB97M-V": {"on_each_member's_sign": {"agree": 2, "disagree": 0}, "on_each_pair's_order": {"agree": 0, "disagree": 0, "too_close_to_tell": 1}, "mean_difference": 0.28, "mean_absolute_difference_as_percent_of_the_mean_size": 2.1, "mean_absolute_difference_in_changes_between_members_as_percent_of_their_mean_size": 66.7}}}, {"quantity": "the threshold at 0 K of dissociative attachment, with the electron on what remains, in eV", "methods_and_checks": ["A threshold is the least energy that an electron has to bring for the parts at rest, with no barrier or resonance calculated, and a negative one means that the step gives out energy. Single points in PySCF, in a triple-zeta basis with diffuse functions (quadruple zeta for CCSD(T)), on ωB97X-D3(BJ) structures, with a shared spin–orbit shift and, unless the value is vertical, zero-point energy. A member may never have been made. Each ion has the lowest form that any start reached. Other isomers weren't searched for, and may lie lower. Thresholds of attachment aren't checked against measurements."], "members": [{"member": "e⁻ + Ta(NtBu) → Ta⁻ + NtBu", "note": "One determinant may give only part of the spin–orbit lowering of the free Ta⁻, so thresholds that produce it may be too high.", "ωB97M-V": 5.73, "PBE0-D3(BJ)": 5.54, "r²SCAN-D4": 5.49, "B2GP-PLYP-D3(BJ)": 6.25, "CCSD(T)": 5.94}, {"member": "e⁻ + Ta(NtBu)Cl → TaCl⁻ + NtBu", "note": "The spin–orbit shift, which is only rough for a transition metal's ions, is 0.32 eV for this value. In ωB97M-V, Ta(NtBu)Cl is a mixture of spins (⟨S²⟩ is 0.54, against 0.00 for a pure singlet), and no energy is corrected for that.", "ωB97M-V": 4.63, "PBE0-D3(BJ)": 4.74, "r²SCAN-D4": 4.84, "B2GP-PLYP-D3(BJ)": 5.14, "CCSD(T)": 4.9}, {"member": "e⁻ + Ta(NtBu)Cl3 → TaCl3⁻ + NtBu", "note": "The doublet of TaCl3⁻ lies too close to its quartet to be sure of its spin.", "ωB97M-V": 4.78, "PBE0-D3(BJ)": 4.76, "r²SCAN-D4": 4.85, "B2GP-PLYP-D3(BJ)": 5.41}], "agreement": {"margin": 0.05, "all methods": {"on_each_member's_sign": {"agree": 3, "disagree": 0}, "on_each_pair's_order": {"agree": 2, "disagree": 0, "too_close_to_tell": 1}}, "PBE0-D3(BJ) against ωB97M-V": {"on_each_member's_sign": {"agree": 3, "disagree": 0}, "on_each_pair's_order": {"agree": 2, "disagree": 0, "too_close_to_tell": 1}, "mean_difference": -0.0333, "mean_absolute_difference_as_percent_of_the_mean_size": 2.1, "mean_absolute_difference_in_changes_between_members_as_percent_of_their_mean_size": 27.3}, "r²SCAN-D4 against ωB97M-V": {"on_each_member's_sign": {"agree": 3, "disagree": 0}, "on_each_pair's_order": {"agree": 2, "disagree": 0, "too_close_to_tell": 1}, "mean_difference": 0.0133, "mean_absolute_difference_as_percent_of_the_mean_size": 3.4, "mean_absolute_difference_in_changes_between_members_as_percent_of_their_mean_size": 40.9}, "B2GP-PLYP-D3(BJ) against ωB97M-V": {"on_each_member's_sign": {"agree": 3, "disagree": 0}, "on_each_pair's_order": {"agree": 3, "disagree": 0}, "mean_difference": 0.553, "mean_absolute_difference_as_percent_of_the_mean_size": 11.0, "mean_absolute_difference_in_changes_between_members_as_percent_of_their_mean_size": 10.9}, "CCSD(T) against ωB97M-V": {"on_each_member's_sign": {"agree": 2, "disagree": 0}, "on_each_pair's_order": {"agree": 1, "disagree": 0}, "mean_difference": 0.24, "mean_absolute_difference_as_percent_of_the_mean_size": 4.6, "mean_absolute_difference_in_changes_between_members_as_percent_of_their_mean_size": 5.5}}}]}